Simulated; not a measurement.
{"formula": "LaLuO3", "space_group": "Pnma", "property": "barrier to an ion's migration", "of": {"ion": "La", "charge": 3, "mechanism": "vacancy", "path": "the easiest that leads in all three directions"}, "method": {"name": "r²SCAN in a supercell, on paths from nudged elastic bands in the learned potential PET-MAD", "program": "The DFT code, with UPET 0.3.1 and ASE 3.30 for the paths"}, "notes": ["The barrier is the least energy, above the lowest form of one isolated vacancy, at which the hops that were found join into one network in three directions. The energy to make the vacancy, its binding to other defects, and zero-point motion are left out.", "The supercell has 80 atoms and repeats every 11.6 Å, with the crystal's lattice held. The vacancy is made by removing La³⁺, against a uniform background charge, so no polaron goes with it. A real vacancy may take a lower charge than that.", "The potential's own values and the size corrections come from structures that the learned potential PET-MAD relaxed and DFT didn't. The potential was trained on r²SCAN, and has no notion of charge.", "Each energy has its own size correction, for the strain between the defect and its periodic copies, which the potential finds in a cell of 320 atoms. By a sum over point charges, the charge's interaction with its copies makes the barrier too high by about 1.9 eV divided by the static permittivity, which wasn't calculated.", "Fixed settings of the search for hops, unless a run says otherwise: BFGS relaxes the defect's forms to 0.015 eV/Å or for 150 steps, whichever comes first. A band starts with 5 to 9 images between its ends, and has springs of 1 eV/Å² and the improved tangent. FIRE moves it to 0.3 eV/Å or for 25 steps, and then, with its top image climbing and looser limits for the others, to 0.04 eV/Å or for 80 steps. A band that passes a resting place is split there. A top image that hasn't settled is then moved on its own, by BFGS. A hop is given up if its ends relax to other places, if over 0.12 eV/Å is left on its top image, or if an atom jumps over 2.2 Å between images. In a larger cell BFGS relaxes each form and saddle to 0.01 eV/Å or for 110 steps, with a saddle kept from moving along its band. Any band still running 120 minutes into the search is stopped, and so is any relaxation at 180 minutes.", "Fixed settings of DFT's correction of a hop: it takes up to 10 quasi-Newton steps, which start from the potential's force constants and move no atom over 0.2 Å. They end once the next is predicted to change the energy by under 0.02 eV, or 0.06 after the last that is allowed, and that change is added. A saddle whose first forces reach 0.15 eV/Å (rms) is also tested by a step off it, if any step is left.", "The remaining notes are on the crystal's structure and ground state.", "The gap in r²SCAN is typically 20 to 30% too narrow, by our tests."], "caution": "Some of these results are doubtful; see the notes after them.", "values": {"barrier_in_all_three_directions_eV": 3.29, "hops_calculated_in_DFT": [{"between": "two La sites", "length_Å": 4.3, "direction": "along ⟨101⟩", "saddle_above_the_lowest_form_eV": 3.23}, {"between": "two La sites", "length_Å": 4.23, "saddle_above_the_lowest_form_eV": 3.29}], "neighbours_of_the_moving_ion": {"at_the_limiting_saddle": "4 O at 2.24 to 2.45 Å, 2 more O at 3.02 Å and 4 Lu at 3.12 to 3.21 Å", "nearest_other_atom_there": "O at 3.72 Å", "nearest_O_there_had_they_not_moved": "1.72 to 2.61 Å", "nearest_O_when_it_is_on_its_lattice_site": "6 at 2.37 to 2.76 Å"}, "size_correction_in_the_barrier_eV": 0.09, "by_the_learned_potential_alone": {"barrier_in_all_three_directions_eV": 3.11, "energies_along_the_limiting_hop_without_size_correction_eV": [0.02, 0.34, 1.13, 2.11, 3.03, 2.16, 1.15, 0.34, 0.0], "limiting_hop_bows_by_Å": 0.2}}, "structure": {"cell": {"a": 6.009, "b": 8.373, "c": 5.818}, "sites": [["La", "4c", 0.0491, 0.25, 0.4856], ["Lu", "4a", 0, 0, 0], ["O", "4c", 0.4498, 0.25, 0.62], ["O", "8d", 0.1963, 0.5637, 0.6947]], "relaxed_in": "r²SCAN", "starting_structure": "a calculated one from the Materials Project"}, "ground_state": {"method": "r²SCAN", "program": "dft", "energy_above_hull_meV_per_atom": 0, "magnetic_order": "none"}, "notes_on_the_results": {"notes": ["On the potential's vacancy and saddle, r²SCAN found forces of 0.11 eV/Å (rms). Relaxing them in r²SCAN moved atoms by up to 0.14 Å. That took 1 step for the vacancy and 1 step for the saddle.", "The easiest path, which crosses the crystal along a, takes 3.23 eV, by a calculation that rests partly on structures which only the potential relaxed.", "The potential's own barrier is rough, as any over 3 eV is, since a potential learns few cells that are so squeezed.", "In the supercell the potential has 2.94 eV for the saddle that limits its own easiest path, and on the same structures, with no atom moved, a second potential, PET-OMat, has 3.00 eV.", "The search follows a limited number of forms and hops, and can miss a lower path. Of 6 candidate hops, 3 were followed to a saddle."]}, "run_times": {"this_property": ["The learned potential PET-MAD, relaxations and nudged elastic bands for a vacancy's hops (79 atoms, at least 3 paths, minima and saddles relaxed again with 319 atoms): 4.3 min on 16 vCPUs (AMD EPYC).", "The learned potential PET-MAD, finite-difference Hessian to precondition DFT's steps, 3 runs (79 atoms): 55 to 88 s each on 4 vCPUs, summing to 3.8 min.", "r²SCAN single point, 6 runs (79 atoms, 1 k-point, charged cell): 26 to 69 s each on 4 vCPUs, summing to 4.3 min.", "Together these used 1.7 vCPU-hours."]}}